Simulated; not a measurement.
{"formula": "Pd3AuSn2", "space_group": "Pmc2_1", "property": "plasma frequency and Fermi velocity", "method": {"name": "r²SCAN", "program": "The DFT code and BoltzTraP2 26.3.1", "known_error": "In our tests on 28 metals, its plasma frequencies missed the measured ones by 13% in the median and were mostly too high, most of all in the magnets Fe and FeSn, at 1.7 and 2.6 times the measured."}, "notes": ["BoltzTraP2 interpolated the bands from 432 irreducible k-points. The sums over the Fermi surface are at 300 K, without spin–orbit coupling. The plasma frequency is Drude's, unscreened. All electrons are taken to have one mean free path λ, which isn't calculated. Correlations that make electrons heavier are left out."], "caution": "The crystal's structure or ground state is in some doubt; see the notes after the results.", "values": {"plasma_frequency_eV": 5.35, "rms_fermi_velocity_1e5_m_per_s": 7.94, "resistivity_times_mean_free_path_1e-16_ohm_m2": 14.2, "lowest_plasma_frequency_eV": 4.74, "highest_plasma_frequency_eV": 6.12, "resistivity_times_mean_free_path_along_best_axis_1e-16_ohm_m2": 11.4, "resistivity_times_mean_free_path_along_worst_axis_1e-16_ohm_m2": 16.9}, "structure": {"cell": {"a": 4.488, "b": 8.234, "c": 5.666}, "sites": [["Pd", "2a", 0, 0.0367, 0], ["Pd", "2a", 0, 0.3119, 0.3399], ["Pd", "2b", 0.5, 0.1921, 0.7163], ["Au", "2b", 0.5, 0.4653, 0.0776], ["Sn", "2a", 0, 0.3477, 0.8246], ["Sn", "2b", 0.5, 0.1309, 0.2497]], "relaxed_in": "r²SCAN", "starting_structure": "a calculated one from the Alexandria database"}, "ground_state": {"method": "r²SCAN", "program": "dft", "energy_above_hull_meV_per_atom": 60, "magnetic_order": "none"}, "notes_on_the_results": {"notes": ["The plasma frequency is 6.12 eV along a, 5.11 along b and 4.74 along c, with a root mean square of 5.35. On their own k-mesh, these sums have 0.30 states per eV and atom at the Fermi level.", "The resistivity times λ is 11.4 × 10⁻¹⁶ Ω m² along a, 15.5 along b and 16.9 along c, with a harmonic mean of 14.2.", "The remaining notes are on the crystal's structure and ground state.", "Another structure of this formula, one from the Materials Project in space group P-3m1, lies 14 meV per atom below the crystal."]}, "run_times": {"this_property": ["r²SCAN single point with band energies, 5 runs (12 atoms, 224 k-points): from 24 s (bands at 72 k-points) to 66 s (bands at 432 k-points) on 16 vCPUs (Intel Xeon), summing to 3.7 min.", "BoltzTraP2, band interpolation and Boltzmann transport, 3 runs (12 atoms, 6 bands): from 6 s (72 irreducible k-points) to 8 s (432 irreducible k-points) on 4 vCPUs (Intel Xeon), summing to 22 s.", "Together these used 61 vCPU-minutes."]}}